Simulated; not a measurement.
{"material": "amorphous B₀.₅Si₀.₅O₁.₀₇N₀.₄₆ on Ge", "family": "amorphous insulators on silicon, germanium and other cubic channels", "design": {"channel": "Ge", "host": "B", "guest": "Si", "share": 0.5, "nitrogen": 0.3}, "what": "one cell of amorphous B₀.₅Si₀.₅O₁.₀₇N₀.₄₆", "formula": "B25N23O53Si25", "method": "Quenched from the melt with the learned potential PET-MAD, which also gave the vibrations, and relaxed with its cell in r²SCAN (our DFT code). The gap with vibrations is from one snapshot, so its difference from the gap at rest is noisy. A gap is at Γ. It passes over one filled level for every 20 anions, and up to as many empty ones that are spread over fewer than ten atoms. The optical permittivity is from r²SCAN in VASP.", "check_against_measurements": {"summary": "This method failed its check, against internal photoemission from one group on 12 channels and photoemission from seven groups on silicon. Between channels, a change in the insulator's conduction edge over the channel's valence edge was 0.68 eV off (root mean square), where 0.5 was allowed and predicting no change gives 0.70. A change of insulator was 0.69 eV off for electrons, against 0.64, and 0.87 for holes, against 0.92. Without silica, both were about twice as far off as predicting no change. Against internal photoemission, the conduction edges of insulators other than silica lay 0.5 eV too low on silicon, on average, and 0.5 eV too high on germanium. Barriers for holes were 0.7 eV too high on average, and Al₂O₃'s and HfO₂'s on silicon 0.9 to 2.3 eV too high. Nine of the alloy channels weren't compared, SiGe among them. The channel's gap, which the barrier for electrons subtracts, is unchecked, as are the density, the permittivity and the bonds.", "properties": {}}, "caveats": ["By our own rule, a cell is partly crystallised if its cations' strongest Bragg peak is over half a perfect crystal's. Glassy ones have 0.15 to 0.4 of it, and some lie between.", "The hybrid's gaps of these glasses can miss those of real films by about 2 eV either way. Silica's is 9.9 eV against a measured 8.9 (Afanas'ev and Stesmans, 2000)."], "quench_ps": 13.8, "partly_crystallised": false, "density_g_cm3": 2.044, "optical_permittivity_zz": 2.364, "gap_ev": {"r2scan": 4.839, "hse06": 5.81, "dielectric_dependent_pbe0": 7.831, "dielectric_dependent_pbe0_with_vibrations": 7.677}, "cations": {"B": {"anions_around": 2.96, "median_bond_angstrom": 1.386}, "Si": {"anions_around": 3.88, "median_bond_angstrom": 1.634}}, "largest_force_left_ev_angstrom": 0.053, "structure_from_learned_potential": {"lattice_angstrom": [[12.037, 0.0, 0.0], [0.0, 12.037, 0.0], [0.0, 0.0, 12.037]], "sites_fractional": [["O", 0.3208, 0.1654, 0.7182], ["N", 0.4447, 0.6392, 0.3666], ["Si", 0.4853, 0.4571, 0.9792], ["O", 0.7458, 0.4594, 0.8968], ["Si", 0.986, 0.9692, 0.2059], ["Si", 0.1839, 0.707, 0.9919], ["O", 0.6816, 0.2986, 0.8147], ["B", 0.0237, 0.5174, 0.7263], ["B", 0.5943, 0.037, 0.5959], ["O", 0.0801, 0.5893, 0.3273], ["O", 0.1238, 0.6605, 0.5339], ["O", 0.4652, 0.1715, 0.3519], ["Si", 0.6447, 0.7175, 0.3059], ["B", 0.5827, 0.9098, 0.4458], ["O", 0.1691, 0.0438, 0.7539], ["B", 0.7591, 0.02, 0.7196], ["O", 0.7495, 0.9595, 0.297], ["Si", 0.8254, 0.8625, 0.3532], ["N", 0.2627, 0.2699, 0.3568], ["B", 0.1045, 0.1061, 0.4961], ["N", 0.7478, 0.5941, 0.0938], ["O", 0.8164, 0.0915, 0.7877], ["O", 0.5623, 0.5565, 0.0273], ["B", 0.9055, 0.9485, 0.0006], ["O", 0.5059, 0.1581, 0.0478], ["O", 0.0415, 0.4378, 0.2064], ["B", 0.9114, 0.4708, 0.5545], ["N", 0.9069, 0.5033, 0.67], ["N", 0.2334, 0.4805, 0.4392], ["O", 0.3837, 0.2505, 0.1699], ["O", 0.6564, 0.0591, 0.6873], ["B", 0.1725, 0.3533, 0.7698], ["Si", 0.5908, 0.3827, 0.754], ["O", 0.1452, 0.8246, 0.6878], ["O", 0.9123, 0.4519, 0.0229], ["N", 0.5759, 0.7942, 0.3977], ["B", 0.0067, 0.331, 0.1961], ["Si", 0.9381, 0.7383, 0.9689], ["O", 0.293, 0.0644, 0.2584], ["O", 0.1793, 0.5909, 0.0578], ["N", 0.2924, 0.7829, 0.9943], ["O", 0.3123, 0.8539, 0.2074], ["B", 0.312, 0.4421, 0.5254], ["O", 0.8917, 0.8592, 0.9305], ["Si", 0.0682, 0.7225, 0.642], ["O", 0.9743, 0.2844, 0.0966], ["N", 0.9608, 0.896, 0.3304], ["O", 0.4261, 0.4247, 0.347], ["Si", 0.6012, 0.0668, 0.0366], ["O", 0.2991, 0.9494, 0.6079], ["Si", 0.8257, 0.1364, 0.9133], ["O", 0.5888, 0.9284, 0.5569], ["B", 0.4649, 0.7452, 0.4212], ["O", 0.7957, 0.8429, 0.4817], ["B", 0.0056, 0.1583, 0.3006], ["Si", 0.1125, 0.5525, 0.4538], ["O", 0.6437, 0.2992, 0.5248], ["O", 0.9544, 0.0989, 0.2185], ["O", 0.3557, 0.4841, 0.0018], ["O", 0.8126, 0.4452, 0.4976], ["O", 0.9185, 0.0558, 0.9693], ["N", 0.7538, 0.6971, 0.6601], ["N", 0.3917, 0.7995, 0.4895], ["Si", 0.4734, 0.5186, 0.4329], ["B", 0.2468, 0.2577, 0.4783], ["N", 0.5706, 0.0007, 0.3704], ["N", 0.6709, 0.4721, 0.6709], ["B", 0.3455, 0.8736, 0.5481], ["Si", 0.7793, 0.5686, 0.6832], ["O", 0.2629, 0.449, 0.204], ["N", 0.0841, 0.9979, 0.5507], ["O", 0.933, 0.7096, 0.1023], ["Si", 0.3604, 0.291, 0.6852], ["Si", 0.2946, 0.5381, 0.1097], ["O", 0.0116, 0.2707, 0.2918], ["B", 0.2119, 0.1511, 0.7536], ["B", 0.5605, 0.2419, 0.5792], ["B", 0.9151, 0.3374, 0.0156], ["N", 0.5411, 0.1271, 0.5361], ["O", 0.9074, 0.9211, 0.1108], ["O", 0.291, 0.3736, 0.7669], ["N", 0.5054, 0.2985, 0.6734], ["Si", 0.169, 0.953, 0.6561], ["O", 0.0084, 0.4736, 0.4945], ["O", 0.4048, 0.5066, 0.5502], ["B", 0.7612, 0.345, 0.88], ["Si", 0.0604, 0.9548, 0.4158], ["O", 0.5467, 0.9554, 0.9783], ["B", 0.6297, 0.5924, 0.1097], ["Si", 0.2902, 0.4084, 0.3285], ["O", 0.6066, 0.5034, 0.4513], ["N", 0.3078, 0.3274, 0.555], ["O", 0.1467, 0.238, 0.7838], ["Si", 0.6834, 0.4282, 0.5347], ["O", 0.0691, 0.7401, 0.9381], ["N", 0.8476, 0.2793, 0.9322], ["N", 0.5817, 0.6307, 0.2166], ["O", 0.1169, 0.9568, 0.1732], ["N", 0.0917, 0.4325, 0.7544], ["O", 0.052, 0.6316, 0.7381], ["O", 0.8697, 0.6385, 0.9094], ["N", 0.7771, 0.7439, 0.2781], ["B", 0.547, 0.9097, 0.0842], ["B", 0.0085, 0.5278, 0.2644], ["B", 0.4668, 0.2535, 0.0924], ["N", 0.0533, 0.0974, 0.3895], ["Si", 0.2286, 0.9465, 0.2509], ["N", 0.6069, 0.9869, 0.1566], ["O", 0.5133, 0.3499, 0.0552], ["O", 0.8036, 0.9223, 0.6844], ["O", 0.1795, 0.1818, 0.5306], ["N", 0.3756, 0.6405, 0.165], ["O", 0.5137, 0.4403, 0.849], ["O", 0.8998, 0.5605, 0.2583], ["B", 0.6404, 0.9854, 0.2709], ["B", 0.5248, 0.1024, 0.4183], ["O", 0.7116, 0.1123, 0.9818], ["O", 0.1803, 0.9085, 0.3716], ["B", 0.4621, 0.6312, 0.2466], ["Si", 0.3501, 0.1833, 0.2828], ["Si", 0.8224, 0.8076, 0.6134], ["Si", 0.3658, 0.7747, 0.1107], ["Si", 0.817, 0.5362, 0.9809], ["Si", 0.8416, 0.6544, 0.1848], ["O", 0.9557, 0.7838, 0.6026], ["O", 0.4963, 0.8135, 0.1098]]}, "structure_after_r2scan": {"lattice_angstrom": [[11.881, 0.032, 0.33], [0.032, 12.132, -0.29], [0.33, -0.29, 12.089]], "sites_fractional": [["O", 0.3053, 0.1789, 0.7218], ["N", 0.4426, 0.6355, 0.3784], ["Si", 0.4895, 0.4396, 0.988], ["O", 0.7543, 0.4556, 0.895], ["Si", 0.0037, 0.9643, 0.195], ["Si", 0.1997, 0.6944, 0.0029], ["O", 0.6864, 0.3012, 0.8041], ["B", 0.0122, 0.5382, 0.7234], ["B", 0.5819, 0.045, 0.5949], ["O", 0.0917, 0.5792, 0.3288], ["O", 0.1189, 0.6658, 0.5338], ["O", 0.4684, 0.1704, 0.349], ["Si", 0.6453, 0.7193, 0.3082], ["B", 0.5724, 0.9116, 0.4469], ["O", 0.1426, 0.0673, 0.748], ["B", 0.7414, 0.0234, 0.718], ["O", 0.7499, 0.966, 0.2938], ["Si", 0.8252, 0.871, 0.3459], ["N", 0.2645, 0.27, 0.3638], ["B", 0.097, 0.116, 0.4937], ["N", 0.7583, 0.5864, 0.0967], ["O", 0.7982, 0.088, 0.7918], ["O", 0.5734, 0.5228, 0.0495], ["B", 0.92, 0.9438, 0.9885], ["O", 0.4922, 0.1292, 0.0524], ["O", 0.0295, 0.4376, 0.2005], ["B", 0.9102, 0.4731, 0.5522], ["N", 0.8999, 0.5155, 0.6652], ["N", 0.2381, 0.4814, 0.4495], ["O", 0.3847, 0.2487, 0.1738], ["O", 0.6444, 0.0705, 0.6835], ["B", 0.1598, 0.3768, 0.769], ["Si", 0.5918, 0.3846, 0.7539], ["O", 0.1245, 0.8444, 0.6834], ["O", 0.9242, 0.4447, 0.0104], ["N", 0.5676, 0.7956, 0.4012], ["B", 0.0008, 0.3298, 0.1914], ["Si", 0.9557, 0.73, 0.9627], ["O", 0.297, 0.0631, 0.2571], ["O", 0.184, 0.5895, 0.079], ["N", 0.3131, 0.7635, 0.0025], ["O", 0.3391, 0.854, 0.2103], ["B", 0.3118, 0.4439, 0.5345], ["O", 0.9159, 0.8493, 0.9208], ["Si", 0.0543, 0.7372, 0.6371], ["O", 0.9621, 0.2806, 0.0951], ["N", 0.9634, 0.9033, 0.321], ["O", 0.4333, 0.4238, 0.3471], ["Si", 0.6015, 0.0513, 0.0411], ["O", 0.2863, 0.9629, 0.6082], ["Si", 0.8216, 0.1313, 0.9154], ["O", 0.5727, 0.9362, 0.5576], ["B", 0.4588, 0.7422, 0.4345], ["O", 0.7889, 0.8522, 0.4735], ["B", 0.0188, 0.1607, 0.2927], ["Si", 0.1154, 0.5529, 0.4565], ["O", 0.6411, 0.2998, 0.5218], ["O", 0.9859, 0.096, 0.2051], ["O", 0.36, 0.4725, 0.0192], ["O", 0.8145, 0.4407, 0.4958], ["O", 0.9183, 0.0489, 0.9553], ["N", 0.7411, 0.7009, 0.6435], ["N", 0.3846, 0.7934, 0.5112], ["Si", 0.4753, 0.5175, 0.4382], ["B", 0.2431, 0.2622, 0.485], ["N", 0.5646, 0.9978, 0.3713], ["N", 0.665, 0.4762, 0.6697], ["B", 0.3368, 0.8772, 0.5606], ["Si", 0.7691, 0.5774, 0.6762], ["O", 0.2621, 0.4458, 0.218], ["N", 0.0731, 0.0097, 0.5449], ["O", 0.9404, 0.7117, 0.0965], ["Si", 0.3529, 0.3004, 0.6899], ["Si", 0.2972, 0.5341, 0.1276], ["O", 0.0148, 0.2721, 0.2846], ["B", 0.1911, 0.1721, 0.7515], ["B", 0.5554, 0.2458, 0.5784], ["B", 0.9142, 0.3317, 0.0103], ["N", 0.5334, 0.1323, 0.5346], ["O", 0.9268, 0.923, 0.0982], ["O", 0.2814, 0.3895, 0.7706], ["N", 0.5009, 0.3025, 0.6772], ["Si", 0.1504, 0.9703, 0.6521], ["O", 0.0107, 0.4726, 0.4923], ["O", 0.4066, 0.5052, 0.5576], ["B", 0.7646, 0.3416, 0.8736], ["Si", 0.059, 0.9636, 0.4091], ["O", 0.5695, 0.9343, 0.9762], ["B", 0.6395, 0.5757, 0.1216], ["Si", 0.2959, 0.4056, 0.3365], ["O", 0.6097, 0.5006, 0.4517], ["N", 0.3056, 0.3308, 0.5605], ["O", 0.1272, 0.2632, 0.7818], ["Si", 0.6818, 0.4277, 0.533], ["O", 0.0912, 0.7221, 0.9396], ["N", 0.8452, 0.2737, 0.9285], ["N", 0.5883, 0.6205, 0.2277], ["O", 0.137, 0.9375, 0.1659], ["N", 0.0858, 0.4609, 0.7531], ["O", 0.0291, 0.6556, 0.7351], ["O", 0.8815, 0.6314, 0.9091], ["N", 0.7765, 0.753, 0.2707], ["B", 0.5648, 0.89, 0.0807], ["B", 0.0127, 0.5305, 0.2656], ["B", 0.4618, 0.2339, 0.0864], ["N", 0.0533, 0.1051, 0.3862], ["Si", 0.2424, 0.9413, 0.2483], ["N", 0.6084, 0.9741, 0.1572], ["O", 0.5111, 0.3179, 0.0319], ["O", 0.7834, 0.9238, 0.6804], ["O", 0.1695, 0.1908, 0.5346], ["N", 0.3834, 0.6343, 0.1784], ["O", 0.5164, 0.4425, 0.8564], ["O", 0.9102, 0.5824, 0.2645], ["B", 0.6384, 0.9814, 0.2706], ["B", 0.5205, 0.1029, 0.4176], ["O", 0.7111, 0.1135, 0.9983], ["O", 0.183, 0.9116, 0.3677], ["B", 0.4666, 0.624, 0.2592], ["Si", 0.3524, 0.1816, 0.2851], ["Si", 0.8095, 0.8128, 0.6017], ["Si", 0.3857, 0.7609, 0.1155], ["Si", 0.8287, 0.5297, 0.9773], ["Si", 0.8487, 0.6581, 0.1815], ["O", 0.9455, 0.7928, 0.5876], ["O", 0.5207, 0.7904, 0.1016]]}, "run_times": ["r²SCAN and HSE06 on the channel's crystal in our DFT code (8 atoms): 44 s on 16 vCPUs (Intel Xeon).", "melt, quench and vibrations of the glass with PET-MAD, 6 runs (126 atoms): 2,983 to 3,091 s each on 4 vCPUs (AMD EPYC).", "r²SCAN relaxation of the glass in our DFT code, 6 runs (126 atoms): 103 to 476 s each on 16 vCPUs (AMD EPYC).", "levels of the glass in our DFT code, once with HSE06 and twice with dielectric-dependent PBE0, 6 runs (126 atoms): 282 to 423 s each on 16 vCPUs (AMD EPYC, Intel Xeon).", "melt and quench of the insulator on the channel with PET-MAD, 10 runs (263 atoms): 707 to 1,778 s each on 16 vCPUs (AMD EPYC, Intel Xeon).", "r²SCAN relaxation of the stack in our DFT code, 10 runs (263 atoms): 306 to 1,184 s each on 16 vCPUs (AMD EPYC, Intel Xeon)."]}